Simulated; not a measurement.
{"formula": "La2MgGeO6", "space_group": "R-3", "property": "point defect", "of": {"defect": "Ni on Mg's site"}, "method": {"name": "HSE06 supercell at one k-point, with the atoms held where r²SCAN left them after a search in PBEsol, and corrected for its size", "program": "VASP 6.6.1, with our DFT code for the band gap and the permittivities, and pydefect 0.10.1 for the correction", "known_error": "Twelve levels of V to Ni in five semiconductors, none an oxide or halide, lay 0.2 eV too near the valence band on average and up to 0.75."}, "notes": ["Charges from +2 to −2 were calculated, in a supercell of 70 atoms whose images lie 9.5 Å apart. There, at one mean-value k-point, away from Γ, VASP relaxed 21 defect structures with PBEsol, and then, with r²SCAN, the best at each charge that the defect held. A relaxation stops, often at its first step in the second functional, once it is predicted to gain under 4 meV more in the first or 8 meV in the second, and that gain is counted. One that runs out of steps may have up to 50 meV left. The size correction (after Kumagai and Oba) uses a static permittivity of 22 to 33 by axis.", "An electron that might trap itself beside it wasn't sought. Only the nearest neighbours are listed, so longer bonds may be left out.", "The remaining notes are on the crystal's structure and ground state.", "The gap in r²SCAN is typically 20 to 30% too narrow, by our tests."], "caution": "Some of these results are doubtful; see the notes after them.", "structure": {"cell": {"a": 5.521, "c": 13.334}, "sites": [["La", "6c", 0, 0, 0.2506], ["Mg", "3a", 0, 0, 0], ["Ge", "3b", 0, 0, 0.5], ["O", "18f", 0.0148, 0.4494, 0.2477]], "relaxed_in": "r²SCAN", "starting_structure": "a measured one from the Crystallography Open Database"}, "values": {"host_band_gap_eV": 6.0, "stable_charges": [2, 1, 0, -1, -2], "transition_levels": [{"charges": "+2/+1", "above_valence_band_eV": 0.93, "below_conduction_band_eV": 5.07}, {"charges": "+1/0", "above_valence_band_eV": 0.95, "below_conduction_band_eV": 5.04}, {"charges": "0/-1", "above_valence_band_eV": 5.18, "below_conduction_band_eV": 0.81}, {"charges": "-1/-2", "above_valence_band_eV": 5.35, "below_conduction_band_eV": 0.64}]}, "ground_state": {"method": "r²SCAN", "program": "our DFT code", "energy_above_hull_meV_per_atom": 0, "magnetic_order": "none"}, "notes_on_the_results": {"notes": ["VASP then ran HSE06 on five of the defect's structures and on the perfect cell, with the atoms held. Those are the states that were stable in r²SCAN or might become so, and the hybrid hasn't tested any other charge. The valence-band top is the perfect cell's highest level, moved by r²SCAN's step from its k-point to the true top, and the gap of 6.0 eV is HSE06's by our DFT code.", "As the Fermi level rises through the gap, the defect's charge goes from +2 to +1, then 0, then −1, then −2. (+2/+1) lies 0.93 eV above the valence-band top and 5.07 eV below the conduction-band bottom. (+1/0) lies 0.95 eV above the valence-band top and 5.04 eV below the conduction-band bottom. (0/−1) lies 5.18 eV above the valence-band top and 0.81 eV below the conduction-band bottom. (−1/−2) lies 5.35 eV above the valence-band top and 0.64 eV below the conduction-band bottom.", "Counting from the valence-band top, the study from r²SCAN's energies, in the same gap, has (+2/0) at 1.53 eV; (0/−2) at 4.93 eV.", "At a charge of 0, with two unpaired electrons and 85% of the atoms' spin on one Ni, it has 6 O at 2.04 Å, where Mg had 6 O at 2.04 Å. At a charge of −1, with one unpaired electron and 92% of the atoms' spin on one Ni, it has 6 O at 2.06 to 2.14 Å, where Mg had 6 O at 2.04 Å. At a charge of +1, with one unpaired electron and 77% of the atoms' spin on one Ni, it has 6 O at 1.90 to 2.04 Å, where Mg had 6 O at 2.04 Å. At a charge of −2, it has 3 O at 1.92 to 1.95 Å and 1 La at 2.34 Å, where Mg had 6 O at 2.04 Å (of which 3 O are now 2.90 to 2.93 Å away), and lies 1.1 Å off the site. At a charge of +2, it has 6 O at 1.91 Å, where Mg had 6 O at 2.04 Å.", "Where Ni has a partly filled d or f shell, its levels are less sure, since its structures and spins are r²SCAN's, and a hybrid too can misplace such a shell. Much of the conduction-band bottom lies on La, whose 4f levels r²SCAN misplaces, so the defect's levels are less sure than usual.", "The charges +1 and −1 are stable by 0.08 eV at most, which is within this method's error, so they may not all be stable. HSE06 often makes so wide a gap too narrow, by a few tenths of an eV or, in the widest, by over 2 eV, so levels may lie further from one edge or both than is given, and one just inside the true gap may be missed.", "The remaining notes are on the crystal's structure and ground state.", "The crystal's relaxation began in space group R3 with 10 atoms in the primitive cell, and ended within 0.03 Å of the higher symmetry of space group R-3."]}, "run_times": {"this_property": ["Our DFT code, r²SCAN single point, 2 runs (10 atoms): 4 s (80 k-points) and 6 s (7×7×7 k-mesh) on 4 vCPUs (AMD EPYC).", "Our DFT code, HSE06 single point with band energies (10 atoms, 50 k-points, bands at 3 k-points): 28 s on 16 vCPUs (AMD EPYC).", "Our DFT code, r²SCAN single point with band energies (10 atoms, 162 k-points, bands at 4 k-points): 7 s on 4 vCPUs (AMD EPYC).", "Our DFT code, r²SCAN DFPT Γ-point phonons, permittivity and Born charges with their ground state (10 atoms, 80 k-points, further k-points of its own for the field's response): 17 s on 16 vCPUs (AMD EPYC).", "pydefect, finite-size charge corrections, 27 runs: 2 to 3 s each on 4 vCPUs (AMD EPYC), summing to 60 s.", "Its runs, timed or not, include those on the perfect crystal, and the semilocal search for the defect's structures."]}}